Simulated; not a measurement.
{"formula": "RbF", "space_group": "Fm-3m", "property": "sound speeds, the Debye temperature, and rough estimates of the thermal conductivity", "method": {"name": "Christoffel's equation for sound, starting from the crystal as relaxed in RPBE", "program": "dft", "run_in": "RPBE", "by_quantity": ["Debye temperature, longitudinal speed of sound, transverse speed of sound: RPBE, from the elastic constants"], "in_general": "The elastic constants, from strained cells in the ground state's own method, give the speeds and the Debye temperature. Cahill's model gives the conductivity of a glass, and Slack's formula a rough one for the crystal, with no scattering calculated and the anharmonicity guessed from Poisson's ratio. In our test on 51 measured crystals, with r²SCAN's elastic constants, Slack's was typically off by a factor of 2.6, either way. The ground state's own program gives the stresses. Our own scripts fit the elastic constants to them, and apply the published formulas."}, "structure": {"cell": {"a": 5.923}, "sites": [["Rb", "4a", 0, 0, 0], ["F", "4b", 0.5, 0.5, 0.5]], "relaxed_in": "RPBE", "starting_structure": "a measured one from the Crystallography Open Database"}, "values": {"longitudinal_sound_speed_of_a_polycrystal_in_km/s": 3.17, "shear_sound_speed_of_a_polycrystal_in_km/s": 1.81, "Debye_mean_of_the_sound_speeds_in_km/s": 2.01, "highest_sound_speed_in_any_direction_in_km/s": 3.22, "lowest_sound_speed_in_any_direction_in_km/s": 1.77, "acoustic_impedance_of_a_polycrystal_in_MRayl": 10.6, "Debye_temperature_from_the_elastic_constants_in_K": 202, "least_lattice_thermal_conductivity_at_300_K_by_Cahill's_model_in_W/(m_K)": 0.42, "lattice_thermal_conductivity_at_300_K_by_Slack's_formula_in_W/(m_K)": 3.6}, "notes_on_the_results": {"notes": ["Sound, from the elastic constants by the DFT code's RPBE: in a polycrystal 3.17 km/s lengthwise and 1.81 in shear, from a bulk modulus of 18.9 GPa, a shear modulus of 10.9 GPa and a density of 3.34 g/cm³. Its acoustic impedance is 10.6 MRayl.", "The three waves' speeds in km/s are 3.22, 1.77 and 1.77 along a. Over all directions they range from 1.77 to 3.22.", "Debye temperature: 202 K, from a mean speed of 2.01 km/s, which is over the single crystal's directions and weights the slowest waves most.", "Cahill's model gives 0.42 W/(m K) at 300 K for the conductivity that its lattice would have as a glass, which is roughly the least that it could have.", "Slack's formula gives 3.6 W/(m K) at 300 K, for 2 atoms in the primitive cell and a Grüneisen parameter of 1.54, which is only guessed from Poisson's ratio, 0.26. No scattering of phonons was calculated."]}, "run_times": {"this_calculation": ["RPBE relaxation in a fixed cell for the elastic constants, 2 runs (2 atoms, 7×7×7 k-mesh, 1 step): 1 s each on 4 vCPUs (Intel Xeon)."]}}